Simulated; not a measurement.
{"formula": "Zr3Pd4Bi2Sb2", "space_group": "I-42m", "property": "electronic permittivity and Born charges", "method": {"name": "HSE06 perturbation theory, with the ions held, on the structure from r²SCAN", "program": "dft", "known_error": "In our tests of HSE06 on 19 crystals without moments, the electronic permittivity was typically 2% from the measured one, and at worst 35% too low."}, "notes": ["The structure's stability wasn't tested in HSE06.", "The values leave out spin–orbit coupling."], "caution": "Some of these results are doubtful; see the notes after them.", "structure": {"cell": {"a": 6.44, "c": 12.498}, "sites": [["Zr", "2a", 0, 0, 0], ["Zr", "4d", 0, 0.5, 0.25], ["Pd", "8i", 0.2362, 0.2362, 0.1255], ["Bi", "4e", 0, 0, 0.2669], ["Sb", "4c", 0, 0.5, 0]], "relaxed_in": "r²SCAN", "starting_structure": "a calculated one from the Open Quantum Materials Database"}, "values": {"electronic_permittivity": null, "refractive_index": null, "principal_refractive_indices": null, "birefringence": null, "reflectance_below_the_gap": null, "electronic_polarisability_Å3_per_formula_unit": null, "electronic_permittivity_tensor": null, "born_charges_e": null}, "ground_state": {"method": "r²SCAN", "program": "dft", "energy_above_hull_meV_per_atom": 10, "magnetic_order": "none"}, "notes_on_the_results": {"notes": ["Those differ slightly, which adds to the error of any difference between the runs, and can by itself fail a check.", "The numbers that follow are only as calculated, and are too unsure to count as results. The response to a field didn't converge with the k-points of our usual mesh, and no finer one was run.", "Electronic permittivity ε∞, with the ions held: 16.94 in the plane of a and b and 15.88 along c, with a mean of 16.58. Well below the gap and above the vibrations, the mean gives a refractive index of 4.072, and the birefringence is 0.130, with the lower index for a field along c.", "Born charges in e, as means over directions: Zr1 +3.03 (principal values +2.26, +3.42 and +3.42), Zr2 +2.83, Pd −2.66 (principal values −2.88, −2.81 and −2.30), Bi +0.79 (principal values +0.42, +0.66 and +1.30), Sb +0.18 (principal values −0.27, −0.11 and +0.93).", "Where the gap without exact exchange is narrow or closed, as it is here, HSE06's electronic permittivity can be far off.", "The remaining notes are on the crystal's structure and ground state.", "Without spin–orbit coupling, a narrow gap in r²SCAN of a compound of Sb, Te, Hg or Tl can be too wide as well as too narrow."]}, "run_times": {"this_property": ["HSE06 single point (11 atoms, 32 k-points): 36 s on 16 vCPUs (Intel Xeon).", "HSE06 DFPT permittivity and Born charges with their ground state (11 atoms, 32 k-points): 9.5 min on 32 vCPUs (Intel Xeon).", "r²SCAN DFPT permittivity and Born charges with their ground state (11 atoms, 32 k-points): 6.1 min on 4 vCPUs (Intel Xeon).", "r²SCAN DFPT permittivity and Born charges with their ground state (11 atoms, 5×5×5 k-mesh, further k-points of its own for the field's response): 58 s on 16 vCPUs (Intel Xeon).", "Together these used 5.9 vCPU-hours."]}}